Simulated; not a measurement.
{"formula": "Ca4CrN4", "space_group": "Pnma", "property": "band gap", "method": {"name": "HSE06, without phonons or spin–orbit coupling, but for the values that name the coupling", "program": "dft", "known_error": "In our tests on eight compounds of Cr, Fe, Co or Ni without moments, HSE06's gap was always wider than the measured one, by 0.5 to 2.3 eV, about as much as it lay above plain r²SCAN's."}, "notes": ["Coordinates of k are in the reciprocal axes of the conventional cell."], "structure": {"cell": {"a": 11.094, "b": 4.902, "c": 10.912}, "sites": [["Ca", "4c", 0.0582, 0.25, 0.1122], ["Ca", "4c", 0.2266, 0.25, 0.4758], ["Ca", "4c", 0.3716, 0.25, 0.159], ["Ca", "4c", 0.4076, 0.25, 0.815], ["Cr", "4c", 0.1321, 0.25, 0.8516], ["N", "4c", 0.076, 0.25, 0.33], ["N", "4c", 0.1664, 0.25, 0.6986], ["N", "4c", 0.2375, 0.25, 0.9701], ["N", "4c", 0.4861, 0.25, 0.6059]], "relaxed_in": "r²SCAN", "starting_structure": "a calculated one from the Materials Project"}, "values": {"band_gap_eV": 2.41, "gap_type": "indirect, but nearly direct", "valence_top_at": "Γ", "conduction_bottom_at": "zone-boundary point k = (0, 0.5, 0.5)", "least_direct_gap_eV": 2.43, "least_direct_gap_at": "Γ", "band_gap_with_spin_orbit_eV": 2.41}, "ground_state": {"method": "r²SCAN", "program": "dft", "energy_above_hull_meV_per_atom": 48, "band_gap_eV": 1.43, "magnetic_order": "none"}, "notes_on_the_results": {"notes": ["Spin–orbit coupling doesn't change the gap in r²SCAN on this structure, and so is taken not to change HSE06's."]}, "run_times": {"this_property": ["HSE06 single point with band energies (36 atoms, 32 k-points, bands at 1 k-point): 43 s on 32 vCPUs (AMD EPYC).", "r²SCAN+SOC single point with band energies (36 atoms, 16 k-points, with a search for the band edges over many further k-points): 49 s on 16 vCPUs (AMD EPYC).", "Together these used 36 vCPU-minutes.", "Of these, the runs added for a study of the band edges with spin–orbit coupling (methods run: r²SCAN+SOC) used 13 vCPU-minutes.", "A calculation may also rest on runs that weren't added for it."]}}